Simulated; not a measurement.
{"formula": "GaAs", "space_group": "F-43m", "property": "the band gap in LAK, TASK, mTASK or HLE17, semilocal stand-ins for a hybrid", "method": {"name": "a meta-GGA made for gaps, starting from the crystal as relaxed in r²SCAN", "program": "VASP 6.6.1", "settings": {"functional": "mTASK"}, "run_in": "mTASK", "in_general": "Each meta-GGA is self-consistent on the ground state's structure and magnetic order, without spin–orbit coupling. In our tests against measured gaps, mean errors for s–p semiconductors and wide-gap insulators were: TASK +0.1 and −0.5 eV, mTASK +0.4 and +0.5, LAK −0.2 and −2.4, HLE17 −0.3 and −1.7, and r²SCAN −0.6 and −2.5. All were low for oxides with empty d shells, and TASK averaged −0.7 in oxides and fluorides. VASP gives the levels, and our own scripts find the band edges. Any check in GPAW calls Libxc through a wrapper of our own for LAK and HLE17, and makes some of its PAW files afresh."}, "values": {"band_gap_in_mTASK_in_eV": 1.57, "excess_of_the_least_direct_gap_over_the_band_gap_in_mTASK_in_eV": 0}, "structure": {"cell": {"a": 5.666}, "sites": [["Ga", "4a", 0, 0, 0], ["As", "4c", 0.25, 0.25, 0.25]], "relaxed_in": "r²SCAN", "starting_structure": "a measured one from the Crystallography Open Database"}, "notes_on_the_results": {"notes": ["Band gap in mTASK, by VASP, on the structure that r²SCAN gave: 1.57 eV, direct, at Γ.", "Band gap in r²SCAN itself, by our DFT code in the ground state: 0.96 eV, direct, at Γ."]}, "run_times": {"this_calculation": ["VASP, mTASK ground state and band-edge search (2 atoms, 7×7×7 k-mesh): 22 s on 16 vCPUs (AMD EPYC)."]}}